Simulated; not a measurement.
{"formula": "NbPt5Cu", "space_group": "P4/mmm", "property": "relaxed structure and formation energy", "method": {"name": "r²SCAN", "program": "our DFT code", "known_error": "On alloys and other crystals with few anions or none in our tests, it missed measured formation enthalpies by 0.05 eV per atom and volumes by 1.5% on average. Its competing phases and elements may have used any of our builds. Put on one zero, their energies agreed within 0.13 meV per atom in nine of ten, but about one magnetic run in fifty ended in another state."}, "notes": ["A learned potential took the relaxation's first steps, and DFT finished it. No distortion of lower symmetry was looked for, except any that an order of spins or orbitals brings, so the crystal may be unstable against one.", "The values with spin–orbit coupling rest on a further run, with no atom moved. All the others leave it out. In our tests on six compounds, our DFT code and VASP differed by 0.01 eV per atom on average in the coupling's effect on the formation energy.", "The hull is built from a list of measured and predicted phases of these elements, in the same method. Most of those were relaxed by a learned potential and then loosely by DFT, which in a few left the potential's cell as it was.", "In our tests the cohesive energies of 22 transition metals missed by 0.4 eV per atom on average, and a compound carries its elements' errors in proportion.", "The states at the Fermi level are averaged over about 0.1 eV.", "A label such as Pt1 counts that element's sites, in the structure's order.", "The formation energy is relative to bcc Nb, fcc Pt and fcc Cu.", "Our list of phases has no other structure of this formula, so none was compared."], "values": {"formation_energy_eV_per_atom": -0.43, "energy_above_hull_meV_per_atom": 77, "cohesive_energy_eV_per_atom": 5.96, "band_gap_eV": 0.0, "states_at_fermi_level_per_eV_per_atom": 0.88, "unenhanced_sommerfeld_coefficient_mJ_per_K2_per_mol_of_atoms": 2.08, "density_g_per_cm3": 17.13, "volume_Å3_per_atom": 15.68, "magnetic_order": "none", "formation_energy_with_spin_orbit_eV_per_atom": -0.408, "band_gap_with_spin_orbit_eV": 0.0, "states_at_fermi_level_with_spin_orbit_per_eV_per_atom": 0.88, "dimensions_of_bonding": 3, "is_polar": false, "nearest_neighbours_Å": {"Pt–Cu": 2.53, "Nb–Pt": 2.76, "Pt–Pt": 2.76}, "neighbours": {"Nb": "12 Pt (8 at 2.76 and 4 at 2.81 Å) [cuboctahedron]", "Pt1": "8 Pt at 2.76 Å and 4 Nb at 2.81 Å [cuboctahedron]", "Pt2": "2 Cu at 2.53 Å, 2 Nb at 2.76 Å and 7 Pt (2 at 2.76, 4 at 2.81 and 1 at 3.14 Å)", "Cu": "8 Pt at 2.53 Å [cube]"}, "shortest_distances_of_other_pairs_Å": {"Nb–Nb": 3.97, "Cu–Cu": 3.97}, "lowest_mixture_of_other_formulas": [{"formula": "NbPt6Cu", "space_group": "P4/mmm", "share_of_atoms": 0.714, "formation_energy_eV_per_atom": -0.477, "structure_is_by_analogy": true}, {"formula": "NbPt3", "space_group": "Pmmn", "share_of_atoms": 0.214, "formation_energy_eV_per_atom": -0.724, "structure_is_from": "the Materials Project"}, {"formula": "PtCu3", "space_group": "Pm-3m", "share_of_atoms": 0.071, "formation_energy_eV_per_atom": -0.158, "structure_is_from": "the Materials Project"}], "energy_above_that_mixture_meV_per_atom": 77}, "structure": {"cell": {"a": 3.97, "c": 6.964}, "sites": [["Nb", "1a", 0, 0, 0], ["Pt", "1c", 0.5, 0.5, 0], ["Pt", "4i", 0, 0.5, 0.2746], ["Cu", "1d", 0.5, 0.5, 0.5]], "relaxed_in": "r²SCAN", "before_relaxation": {"source": "a calculated one from the Alexandria database", "space_group": "P4/mmm", "cell": {"a": 4.009, "c": 7.032}, "sites": [["Nb", "1a", 0, 0, 0], ["Pt", "1c", 0.5, 0.5, 0], ["Pt", "4i", 0, 0.5, 0.2743], ["Cu", "1d", 0.5, 0.5, 0.5]]}}, "notes_on_the_results": {"notes": ["No lower state came from starting with parallel or opposed spins."]}, "run_times": {"relaxation_and_ground_state": ["The learned potential PET-MAD, first guess at the structure, which DFT may not use (7 atoms): 12 s on 4 vCPUs (AMD EPYC).", "Our DFT code, r²SCAN single point, 18 runs: from 10 s (7 atoms, 294 k-points, light settings) to 80 s (14 atoms, 150 k-points, spin-polarised, light settings) on 4 vCPUs (Intel Xeon), summing to 6.8 min.", "Our DFT code, r²SCAN relaxation (7 atoms, 384 k-points, 5 steps): 20 s on 4 vCPUs (Intel Xeon).", "Our DFT code, r²SCAN single point with band energies (7 atoms, 384 k-points, bands at 205 k-points): 13 s on 4 vCPUs (Intel Xeon).", "Our DFT code, r²SCAN single point with density of states (7 atoms, 216 k-points, 1,728-point k-mesh for the density of states): 25 s on 4 vCPUs (Intel Xeon).", "Our DFT code, r²SCAN+SOC single point with density of states (7 atoms, 216 k-points, 1,728-point k-mesh for the density of states): 31 s on 16 vCPUs (Intel Xeon).", "Together these used 40 vCPU-minutes."]}}